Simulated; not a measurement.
{"formula": "FeF2", "space_group": "Pbcn", "property": "Bader charges", "method": {"name": "r²SCAN+U (U = 2.5 eV on Fe), with Bader's analysis of the density", "program": "our DFT code", "known_error": "In our tests on over 100 crystals, our DFT code's and VASP's mean charges of an element differed by 0.01 e in the median, and by about 0.3 e at most, in perchlorates, where our DFT code's match a calculation with all the electrons."}, "notes": ["A Bader charge is not an oxidation state: in a salt it's usually smaller, and in an alloy it also counts how the atoms share the space.", "Our own script averages the atoms' charges, and gives any maximum of the density on a bond between two like atoms of a non-metal or metalloid to those atoms.", "The remaining notes are on the crystal's structure and ground state.", "In our tests on five chlorides and bromides, the gap in r²SCAN with a U was up to 1.5 eV too narrow. We have tested no fluoride, whose gap may be several eV too narrow.", "r²SCAN+U can choose the wrong magnetic order, or give one to a crystal that really has none."], "caution": "The crystal's structure or ground state is in some doubt; see the notes after the results.", "structure": {"cell": {"a": 4.819, "b": 5.621, "c": 5.411}, "sites": [["Fe", "4c", 0, 0.1556, 0.25], ["F", "8d", 0.2281, 0.1189, 0.5836]], "relaxed_in": "r²SCAN+U (U = 2.5 eV on Fe)", "starting_structure": "a calculated one from the Alexandria database"}, "values": {"mean_charges_e": {"Fe": 1.61, "F": -0.81}, "mean_basin_volumes_Å3": {"Fe": 9.7, "F": 13.5}}, "ground_state": {"method": "r²SCAN+U", "program": "our DFT code", "energy_above_hull_meV_per_atom": 24, "magnetic_order": "antiferromagnetic"}, "notes_on_the_results": {"notes": ["The remaining notes are on the crystal's structure and ground state.", "The crystal lies 24 meV per atom above another structure of this formula, a measured one (COD 9007536) in space group P4_2/mnm."]}, "run_times": {"this_property": ["Our DFT code, r²SCAN+U single point with Bader charges (12 atoms, 250 k-points, spin-polarised): 23 s on 16 vCPUs (AMD EPYC)."]}}